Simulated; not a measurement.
{"formula": "KAgHfTe2Se", "space_group": "P2_1/m", "property": "point defect", "of": {"defect": "Te vacancy", "site": ["Te", "2e", 0.7803, 0.25, 0.0597]}, "method": {"name": "DD-RSH-CAM supercell at one k-point, with the atoms held where r²SCAN+rVV10 left them after a search in PBEsol, and corrected for its size", "program": "VASP 6.6.1, with our DFT code for the band gap and the permittivities, our DFT code for the step to the valence-band top, and pydefect 0.10.1 for the correction", "known_error": "Seven anion vacancies' levels were 0.2 eV from measured ones on average. Any check of this hybrid's levels against measurement, here or in the notes, used r²SCAN's step from the supercell's highest filled level to the valence-band top. None was repeated with the hybrid's own step, which is used here. That step is calculated in our DFT code, and is taken to be the same in VASP."}, "notes": ["The remaining notes are on the crystal's structure and ground state.", "r²SCAN+rVV10 puts Cu's and Ag's filled d levels too high, so such a compound's gap is typically 0.6 to 1.1 eV too narrow, and can close."], "caution": "Some of these results are doubtful; see the notes after them.", "values": {"host_band_gap_eV": 0.79, "stable_charges": [2, 0], "further_charges_may_be_stable": true, "transition_levels": [{"charges": "+2/0", "above_valence_band_eV": 0.11, "below_conduction_band_eV": 0.68}]}, "structure": {"cell": {"a": 8.557, "b": 4.096, "c": 10.297, "beta": 109.94}, "sites": [["K", "2e", 0.2404, 0.25, 0.2254], ["Ag", "2e", 0.4261, 0.25, 0.8989], ["Hf", "2e", 0.8219, 0.25, 0.3454], ["Te", "2e", 0.4067, 0.25, 0.6268], ["Te", "2e", 0.7803, 0.25, 0.0597], ["Se", "2e", 0.9594, 0.25, 0.627]], "relaxed_in": "r²SCAN+rVV10", "starting_structure": "a calculated one from the Open Quantum Materials Database"}, "ground_state": {"method": "r²SCAN+rVV10", "program": "our DFT code", "energy_above_hull_meV_per_atom": 0, "magnetic_order": "none"}, "notes_on_the_results": {"notes": ["Those differ slightly, which adds to the error of any difference between the runs, and can by itself fail a check.", "Charges from +2 to 0 were calculated, in a supercell of 48 atoms whose images lie 10.9 Å apart. There, at one mean-value k-point, away from Γ, VASP relaxed seven defect structures with PBEsol, and then, with r²SCAN+rVV10, the best at each charge that the defect held. A relaxation stops, often at its first step in the second functional, once it is predicted to gain under 4 meV more in the first or 8 meV in the second, and that gain is counted. One that runs out of steps may have up to 50 meV left. The size correction (after Kumagai and Oba) uses a static permittivity of 9 to 25 by axis, from our DFT code's perturbation theory with r²SCAN. That functional gives this crystal a direct gap of only 0.35 eV, so the permittivity is a rough one, from a coarse k-mesh that avoids the points of high symmetry. Of two sites it is on the one that is lowest at a charge of +2, by 0.39 eV in PBEsol. Its other charges were started only there, and on another site its levels may differ.", "VASP then ran DD-RSH-CAM on three of the defect's structures and on the perfect cell, with the atoms held. Those are the states that were stable in r²SCAN or might become so, and the hybrid hasn't tested any other charge. The valence-band top is the perfect cell's highest level, moved by DD-RSH-CAM's own step from its k-point to the true top, and the gap of 0.8 eV is DD-RSH-CAM's by our DFT code. These values leave out spin–orbit coupling, which narrows the ground state's gap by 0.04 eV. The step from the perfect cell's highest filled level to the valence-band top is 0.56 eV, by two DD-RSH-CAM runs in our DFT code on r²SCAN+rVV10's structures: the perfect supercell at its one k-point, and the crystal's own cell on a k-mesh. Having only one k-point shifts that level, usually downwards through the exact exchange, and counting the step from it cancels that error. DD-RSH-CAM's share of exact exchange falls from 100% at short range to 12% at long range, which is the inverse of the crystal's electronic permittivity, and is half way between at 0.4 Å. Where a band edge is made of d levels whose shell isn't full, DD-RSH-CAM's gap can be far too wide: by 1 to 3 eV in the monoxides from MnO to NiO (Liu et al., 2020, J. Phys.: Condens. Matter 32, 015502). In our tests it is 0.7 eV too wide in TiO₂, whose shell is empty, and in LiCoO₂, whose cobalt has no moment, it is 6.5 eV where HSE06 gives 4.2.", "As the Fermi level rises through the gap, the defect's charge goes from +2 to 0. (+2/0) lies 0.11 eV above the valence-band top and 0.68 eV below the conduction-band bottom. It takes more than one electron at once, but there the charge +1 lies 0.03 eV higher, so near that a negative U isn't shown. No negative state was found to be stable in the gap.", "Counting from the valence-band top, the study from r²SCAN+rVV10's energies, in HSE06's gap of 0.6 eV, has no level in the gap.", "At a charge of +2, its 3 nearest Ag (at first 2.83 to 2.92 Å away) move about 0.3 Å outwards, and its nearest Hf (at first 2.84 Å away) moves about 0.55 Å outwards. At a charge of 0, its 3 nearest Ag (at first 2.83 to 2.92 Å away) move by up to 0.7 Å inwards, and its nearest Hf (at first 2.84 Å away) moves about 0.3 Å outwards.", "No run was made at a negative charge, since the search stops where PBEsol shows no level of the defect's own for more electrons, so such a state isn't ruled out. That near the valence-band top, and at so high a charge, (+2/0) may not lie in the gap at all, given the error of the correction for the cell's size. Not every starting structure settled in the search for a distortion that traps an electron at a charge of +2, so a lower state at a charge of +1 may have been missed."]}, "run_times": {"this_property": ["Our DFT code, r²SCAN DFPT permittivity and Born charges with their ground state (12 atoms, 120 k-points, further k-points of its own for the field's response): 3.3 min on 16 vCPUs (Intel Xeon).", "Our DFT code, RPA@r²SCAN dielectric matrix at one q-point with its ground state (12 atoms, 2 k-points, 1,415 empty bands, 150 eV screening cutoff): 65 s on 16 vCPUs (Intel Xeon).", "Our DFT code, DD-RSH-CAM single point, 2 runs (12 atoms, 48 k-points): 3.8 to 6.0 min each on 16 vCPUs (Intel Xeon).", "Our DFT code, DD-RSH-CAM's screened stand-in single point with band energies, 2 runs (12 atoms, 48 k-points): 5.5 min (bands at 5 k-points) and 7.5 min (bands at 3 k-points) on 16 vCPUs (Intel Xeon).", "Our DFT code, r²SCAN single point, 2 runs (12 atoms): 18 s (32 k-points) and 43 s (120 k-points) on 4 vCPUs (Intel Xeon).", "Our DFT code, r²SCAN single point with band energies, 2 runs (12 atoms, 72 k-points): 15 s (bands at 120 k-points) and 21 s (bands at 37 k-points) on 16 vCPUs.", "Our DFT code, r²SCAN single point with band energies (12 atoms, 70 k-points, bands at 4 k-points): 27 s on 4 vCPUs (Intel Xeon).", "Our DFT code, HSE06 single point with band energies, 2 runs (12 atoms, 48 k-points): 6.0 min (bands at 3 k-points) and 6.5 min (bands at 5 k-points) on 16 vCPUs (Intel Xeon).", "Our DFT code, HSE06 single point (12 atoms, 48 k-points): 2.9 min on 16 vCPUs (Intel Xeon).", "Our DFT code, r²SCAN DFPT permittivity and Born charges with their ground state (12 atoms, 30 k-points): 5.8 min on 16 vCPUs (Intel Xeon).", "Our DFT code, r²SCAN DFPT Γ-point phonons with their ground state (12 atoms, 30 k-points): 23 min on 16 vCPUs (Intel Xeon).", "pydefect, finite-size charge corrections, 9 runs: 1 to 2 s each on 4 vCPUs, summing to 16 s.", "Our DFT code, DD-RSH-CAM single point of the perfect supercell for the step to the valence-band top (48 atoms, 1 k-point): 44 s on 16 vCPUs (Intel Xeon).", "Our DFT code, DD-RSH-CAM single point with band edges for the step to the valence-band top (12 atoms, 54 k-points): 49 s on 16 vCPUs (Intel Xeon).", "Its runs, timed or not, include those on the perfect crystal, and the semilocal search for the defect's structures."]}}